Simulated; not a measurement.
{"formula": "Bi2Ga4O9", "space_group": "Pbam", "property": "the elastic constants, and the bulk, shear and Young's moduli", "method": {"name": "small strains, starting from the crystal as relaxed in BEEF-vdW", "program": "VASP 6.6.1", "run_in": "BEEF-vdW", "as_run": ["VASP strained the relaxed crystal, in BEEF-vdW."], "in_general": "The cell is strained slightly along each independent direction, its atoms are relaxed, and the elastic constants are read from the stresses, in the ground state's own method and magnetic order. The moduli are Hill's means for a dense polycrystal at 0 K. They say how a perfect crystal gives at first, and nothing of when it yields or breaks. Our DFT code, VASP or ABINIT gives the forces and stresses, and our own scripts fit the constants to them. Outside our DFT code they also relax the atoms, and they correct VASP's stress for its cutoff."}, "notes": ["VASP strained the relaxed crystal, in BEEF-vdW."], "structure": {"cell": {"a": 8.09, "b": 8.508, "c": 6.023}, "sites": [["Bi", "4g", 0.1781, 0.3242, 0], ["Ga", "4e", 0, 0, 0.2588], ["Ga", "4h", 0.1486, 0.6616, 0.5], ["O", "2d", 0, 0.5, 0.5], ["O", "4g", 0.1486, 0.0647, 0], ["O", "4h", 0.1331, 0.0898, 0.5], ["O", "8i", 0.1268, 0.7897, 0.2435]], "relaxed_in": "BEEF-vdW", "starting_structure": "a measured one from the Crystallography Open Database"}, "values": {"bulk_modulus_in_GPa": 82, "shear_modulus_in_GPa": 49, "Young's_modulus_in_GPa": 123}, "notes_on_the_results": {"notes": ["Elastic constants in GPa (atoms relaxed under strains of about 1%, x along a and y in the plane of a and b): C₁₁ = 119, C₁₂ = 58.9, C₁₃ = 44.6, C₂₂ = 132, C₂₃ = 52.8, C₃₃ = 186, C₄₄ = 58.5, C₅₅ = 38.2, C₆₆ = 66.2.", "A polycrystal, by Hill's mean: bulk modulus 82.2 GPa, shear modulus 49.3 GPa, Young's modulus 123 GPa, Poisson's ratio 0.25."]}, "run_times": {"this_calculation": ["The learned potential PET-OMat, finite-difference Hessian to precondition DFT's relaxation, 7 runs (30 atoms): 12 to 18 s each on 4 vCPUs, summing to 99 s.", "VASP, BEEF-vdW relaxation in a fixed cell for the elastic constants, 7 runs (30 atoms, 54 k-points): from 6.8 min to 10 min (both of those: 3 steps) on 32 vCPUs, summing to 56 min.", "Together these used 30 vCPU-hours."]}}